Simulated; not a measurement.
{"material": "amorphous La₁O₁.₂₉N₀.₁₄ on InP", "family": "amorphous insulators on silicon, germanium and other cubic channels", "design": {"channel": "InP", "host": "La", "guest": null, "share": 0.3, "nitrogen": 0.1}, "what": "one periodic stack of amorphous La₁O₁.₂₉N₀.₁₄ and InP(001), with two interfaces", "formula": "In48La52N8O78P40", "method": "A stack is periodic, with two abrupt interfaces on InP(001), and has no native oxide, interlayer, hydrogen or fixed charge. Both of the channel's faces end in In. The insulator has just enough extra anions to take the electrons of the faces' cut bonds. The insulator was melted and quenched between the faces by the learned potential PET-MAD, with every mass set to 25 u, under restraints that keep the channel whole, its back bonds free of anions, the anions apart and the film unpolarised. Then r²SCAN relaxed it for up to about eight steps at one k-point, with the channel's inner planes held, and lined up the two sides by the potentials at their atoms. The insulator's edges are medians over 6 cells of the glass alone, which PET-MAD quenched and r²SCAN relaxed. They are from PBE0 with 1/ε∞ of exact exchange, in one snapshot of PET-MAD's zero-point and 300 K vibrations. The channel's edges are HSE06's at r²SCAN's lattice, with the valence edge raised as spin–orbit coupling raises r²SCAN's. The code is our DFT code, but for the channel's lattice and spin–orbit shift and the glass's ε∞, which are VASP's.", "check_against_measurements": {"summary": "This method failed its check, against internal photoemission from one group on 12 channels and photoemission from seven groups on silicon. Between channels, a change in the insulator's conduction edge over the channel's valence edge was 0.68 eV off (root mean square), where 0.5 was allowed and predicting no change gives 0.70. A change of insulator was 0.69 eV off for electrons, against 0.64, and 0.87 for holes, against 0.92. Without silica, both were about twice as far off as predicting no change. Against internal photoemission, the conduction edges of insulators other than silica lay 0.5 eV too low on silicon, on average, and 0.5 eV too high on germanium. Barriers for holes were 0.7 eV too high on average, and Al₂O₃'s and HfO₂'s on silicon 0.9 to 2.3 eV too high. Nine of the alloy channels weren't compared, SiGe among them. The channel's gap, which the barrier for electrons subtracts, is unchecked, as are the density, the permittivity and the bonds.", "properties": {}}, "caveats": ["The potential feels no long-range field, and it sets where the ions near the interface end up, and so the interface's dipole. Melting eight pairs again in r²SCAN moved their mean barriers by up to 0.7 eV, and the standard errors leave that out.", "A stack has a gap if r²SCAN gives it over 0.3 eV at its one k-point. The others are averaged in, and the mean is unsound if they are the majority.", "By our own rule, a cell is partly crystallised if its cations' strongest Bragg peak is over half a perfect crystal's. Glassy ones have 0.15 to 0.4 of it, and some lie between.", "The hybrid's gaps of these glasses can miss those of real films by about 2 eV either way. Silica's is 9.9 eV against a measured 8.9 (Afanas'ev and Stesmans, 2000)."], "this_stack": {"electron_barrier_ev": 1.88, "hole_barrier_ev": 0.709, "r2scan_gap_at_one_k_point_ev": 1.729}, "mean_of_all_stacks": {"electron_barrier_ev": 2.099, "hole_barrier_ev": 0.49, "percent_with_a_gap": 80.0}, "partly_crystallised": false, "strongest_bragg_peak_of_the_cations": 0.254, "mean_atom_of_the_channel_faces": {"bonds_to_insulator_anions": 2.062, "bonds_to_insulator_cations": 0.0, "bonds_along_the_face": 0.0, "share_with_under_four_bonds": 0.125}, "largest_force_left_ev_angstrom": 0.552, "quench_ps": 13.8, "structure_from_learned_potential": {"lattice_angstrom": [[11.81, 0.0, 0.0], [0.0, 11.81, 0.0], [0.0, 0.0, 34.785]], "sites_fractional": [["In", 0.9801, 0.026, 0.4309], ["In", 0.2612, 0.2486, 0.4334], ["In", 0.9556, 0.4585, 0.4291], ["In", 0.2665, 0.7966, 0.4161], ["In", 0.5287, 0.0071, 0.4292], ["In", 0.7359, 0.2534, 0.4207], ["In", 0.4944, 0.4959, 0.4245], ["In", 0.7153, 0.7051, 0.4243], ["P", 0.1217, 0.3687, 0.3897], ["P", 0.3802, 0.1237, 0.387], ["P", 0.1061, 0.8946, 0.3828], ["P", 0.3653, 0.628, 0.383], ["P", 0.6144, 0.3778, 0.379], ["P", 0.8722, 0.1334, 0.3813], ["P", 0.6298, 0.8685, 0.3839], ["P", 0.8761, 0.617, 0.3847], ["In", 0.0051, 0.2535, 0.3397], ["In", 0.2528, 0.0064, 0.3407], ["In", 0.9985, 0.7495, 0.34], ["In", 0.2436, 0.4965, 0.341], ["In", 0.4937, 0.2446, 0.3394], ["In", 0.7489, 0.9965, 0.3399], ["In", 0.4993, 0.7506, 0.34], ["In", 0.7488, 0.4998, 0.3388], ["P", 0.125, 0.125, 0.2971], ["P", 0.375, 0.375, 0.2971], ["P", 0.125, 0.625, 0.2971], ["P", 0.375, 0.875, 0.2971], ["P", 0.625, 0.125, 0.2971], ["P", 0.875, 0.375, 0.2971], ["P", 0.625, 0.625, 0.2971], ["P", 0.875, 0.875, 0.2971], ["In", 0.0, 0.0, 0.2546], ["In", 0.25, 0.25, 0.2546], ["In", 0.0, 0.5, 0.2546], ["In", 0.25, 0.75, 0.2546], ["In", 0.5, 0.0, 0.2546], ["In", 0.75, 0.25, 0.2546], ["In", 0.5, 0.5, 0.2546], ["In", 0.75, 0.75, 0.2546], ["P", 0.125, 0.375, 0.2122], ["P", 0.375, 0.125, 0.2122], ["P", 0.125, 0.875, 0.2122], ["P", 0.375, 0.625, 0.2122], ["P", 0.625, 0.375, 0.2122], ["P", 0.875, 0.125, 0.2122], ["P", 0.625, 0.875, 0.2122], ["P", 0.875, 0.625, 0.2122], ["In", 0.0, 0.25, 0.1698], ["In", 0.25, 0.0, 0.1698], ["In", 0.0, 0.75, 0.1698], ["In", 0.25, 0.5, 0.1698], ["In", 0.5, 0.25, 0.1698], ["In", 0.75, 0.0, 0.1698], ["In", 0.5, 0.75, 0.1698], ["In", 0.75, 0.5, 0.1698], ["P", 0.125, 0.125, 0.1273], ["P", 0.375, 0.375, 0.1273], ["P", 0.125, 0.625, 0.1273], ["P", 0.375, 0.875, 0.1273], ["P", 0.625, 0.125, 0.1273], ["P", 0.875, 0.375, 0.1273], ["P", 0.625, 0.625, 0.1273], ["P", 0.875, 0.875, 0.1273], ["In", 0.0015, 0.0006, 0.0867], ["In", 0.2577, 0.2484, 0.0812], ["In", 0.9957, 0.5049, 0.0847], ["In", 0.2487, 0.7504, 0.0844], ["In", 0.494, 0.0061, 0.0825], ["In", 0.7422, 0.2582, 0.0873], ["In", 0.4913, 0.5047, 0.0825], ["In", 0.7432, 0.7549, 0.0858], ["P", 0.1266, 0.3864, 0.0384], ["P", 0.385, 0.1317, 0.0317], ["P", 0.1272, 0.8834, 0.0434], ["P", 0.3565, 0.6227, 0.038], ["P", 0.6378, 0.3909, 0.041], ["P", 0.8604, 0.1191, 0.0469], ["P", 0.6138, 0.8714, 0.0417], ["P", 0.8659, 0.63, 0.0432], ["In", 0.9767, 0.2594, 0.0136], ["In", 0.2597, 0.9721, 0.9936], ["In", 0.9787, 0.7735, 0.0055], ["In", 0.2036, 0.5411, 0.9882], ["In", 0.5682, 0.2421, 0.9949], ["In", 0.7581, 0.9791, 0.0022], ["In", 0.4823, 0.7526, 0.996], ["In", 0.7163, 0.5556, 0.9955], ["La", 0.3265, 0.6583, 0.7563], ["La", 0.0331, 0.531, 0.5448], ["O", 0.6556, 0.1007, 0.9685], ["La", 0.863, 0.4354, 0.805], ["La", 0.7674, 0.1989, 0.7097], ["O", 0.518, 0.0765, 0.8551], ["O", 0.1869, 0.0056, 0.5494], ["O", 0.9562, 0.2654, 0.9558], ["O", 0.3989, 0.8266, 0.5491], ["La", 0.8067, 0.7451, 0.8268], ["O", 0.8845, 0.7789, 0.8894], ["O", 0.4672, 0.7472, 0.7923], ["O", 0.1263, 0.7781, 0.89], ["O", 0.6452, 0.1719, 0.6567], ["O", 0.5304, 0.4361, 0.8699], ["La", 0.3498, 0.605, 0.5697], ["La", 0.0431, 0.7221, 0.7423], ["O", 0.1648, 0.6644, 0.7981], ["La", 0.5199, 0.5733, 0.8226], ["La", 0.9253, 0.0044, 0.7603], ["La", 0.3152, 0.0612, 0.6028], ["O", 0.4931, 0.0005, 0.7495], ["O", 0.0488, 0.3537, 0.8004], ["O", 0.6882, 0.4831, 0.6538], ["O", 0.7416, 0.582, 0.7886], ["O", 0.8158, 0.1472, 0.7893], ["O", 0.0377, 0.1505, 0.7269], ["O", 0.9184, 0.6697, 0.6866], ["O", 0.8928, 0.1795, 0.6496], ["La", 0.0647, 0.0761, 0.6626], ["La", 0.241, 0.5517, 0.4691], ["O", 0.7171, 0.2267, 0.5802], ["O", 0.5867, 0.893, 0.9065], ["La", 0.1604, 0.4935, 0.8286], ["La", 0.9944, 0.6248, 0.9107], ["O", 0.4425, 0.9466, 0.6435], ["N", 0.2228, 0.1826, 0.4881], ["La", 0.5136, 0.7602, 0.4937], ["La", 0.4856, 0.0356, 0.9316], ["O", 0.1903, 0.7413, 0.4675], ["La", 0.6081, 0.1036, 0.7933], ["O", 0.9681, 0.738, 0.533], ["O", 0.6828, 0.7118, 0.7013], ["O", 0.3711, 0.1962, 0.79], ["La", 0.1599, 0.8584, 0.8226], ["O", 0.7491, 0.9877, 0.719], ["O", 0.7489, 0.8359, 0.6163], ["N", 0.2505, 0.5068, 0.9306], ["La", 0.7696, 0.0659, 0.6108], ["N", 0.9776, 0.9797, 0.4867], ["O", 0.4165, 0.1333, 0.5447], ["La", 0.4325, 0.4036, 0.9241], ["O", 0.5154, 0.6589, 0.6136], ["O", 0.1679, 0.9184, 0.6303], ["O", 0.6752, 0.6491, 0.8679], ["O", 0.4315, 0.7522, 0.7073], ["La", 0.5195, 0.5902, 0.6786], ["O", 0.2185, 0.8715, 0.7552], ["O", 0.6551, 0.7337, 0.5446], ["La", 0.6084, 0.139, 0.5197], ["O", 0.3635, 0.3955, 0.4523], ["La", 0.9848, 0.1866, 0.838], ["O", 0.248, 0.2996, 0.7201], ["La", 0.7078, 0.472, 0.8983], ["La", 0.0889, 0.8544, 0.5736], ["La", 0.051, 0.1352, 0.5283], ["O", 0.9705, 0.5409, 0.7537], ["O", 0.3295, 0.4852, 0.7977], ["O", 0.3885, 0.4104, 0.5889], ["La", 0.8031, 0.8678, 0.5313], ["O", 0.6699, 0.8883, 0.8065], ["La", 0.1682, 0.2358, 0.936], ["N", 0.3678, 0.2143, 0.9211], ["O", 0.8229, 0.3714, 0.4567], ["N", 0.871, 0.8787, 0.9692], ["O", 0.5018, 0.538, 0.7465], ["O", 0.1467, 0.0457, 0.9529], ["O", 0.9905, 0.91, 0.7026], ["O", 0.795, 0.7867, 0.4701], ["La", 0.5623, 0.3307, 0.6192], ["O", 0.6667, 0.9891, 0.5598], ["O", 0.2688, 0.0551, 0.6918], ["La", 0.0534, 0.3567, 0.7287], ["La", 0.3574, 0.322, 0.5244], ["La", 0.7139, 0.7648, 0.9274], ["La", 0.495, 0.8676, 0.8467], ["La", 0.2305, 0.0967, 0.7538], ["O", 0.0831, 0.4177, 0.6642], ["O", 0.0903, 0.6757, 0.9706], ["O", 0.9396, 0.9928, 0.5746], ["O", 0.0276, 0.552, 0.4746], ["O", 0.3972, 0.6074, 0.5067], ["O", 0.9193, 0.0815, 0.8917], ["La", 0.7284, 0.6227, 0.6013], ["La", 0.5434, 0.8498, 0.5933], ["O", 0.1472, 0.2367, 0.8729], ["O", 0.1905, 0.6714, 0.6991], ["O", 0.9842, 0.3302, 0.554], ["O", 0.216, 0.4799, 0.5296], ["O", 0.9634, 0.5489, 0.8495], ["La", 0.6856, 0.4619, 0.5025], ["La", 0.2708, 0.3364, 0.6488], ["O", 0.3099, 0.9481, 0.8549], ["O", 0.9236, 0.545, 0.6035], ["O", 0.0924, 0.05, 0.8063], ["O", 0.8172, 0.3229, 0.8703], ["La", 0.0053, 0.9307, 0.92], ["La", 0.8182, 0.8397, 0.6776], ["La", 0.8002, 0.2023, 0.9235], ["O", 0.8224, 0.5712, 0.9422], ["O", 0.4072, 0.6884, 0.8677], ["La", 0.9934, 0.7598, 0.467], ["O", 0.7233, 0.4654, 0.5664], ["O", 0.8441, 0.3614, 0.7338], ["O", 0.1735, 0.1833, 0.6196], ["La", 0.3318, 0.1475, 0.8525], ["O", 0.5278, 0.9771, 0.4898], ["O", 0.9599, 0.832, 0.7929], ["La", 0.5835, 0.8316, 0.7457], ["La", 0.2964, 0.7222, 0.9171], ["La", 0.4227, 0.3553, 0.7471], ["O", 0.3887, 0.8816, 0.4454], ["La", 0.4883, 0.0942, 0.6881], ["La", 0.2798, 0.8582, 0.6843], ["La", 0.326, 0.9984, 0.5012], ["O", 0.4406, 0.4098, 0.676], ["O", 0.5857, 0.2249, 0.7384], ["O", 0.6287, 0.3355, 0.9441], ["O", 0.5514, 0.3335, 0.5119], ["La", 0.067, 0.6009, 0.6477], ["La", 0.8706, 0.3479, 0.6038], ["N", 0.3798, 0.8736, 0.9624], ["N", 0.5885, 0.6374, 0.9642], ["La", 0.7887, 0.5462, 0.7176], ["N", 0.6064, 0.599, 0.4566], ["O", 0.4156, 0.202, 0.636], ["O", 0.1584, 0.6519, 0.5889], ["O", 0.6426, 0.1381, 0.4509]]}, "structure_after_r2scan": {"lattice_angstrom": [[11.81, 0.0, 0.0], [0.0, 11.81, 0.0], [0.0, 0.0, 34.785]], "sites_fractional": [["In", 0.9813, 0.021, 0.4322], ["In", 0.2671, 0.2445, 0.4337], ["In", 0.9597, 0.4551, 0.4279], ["In", 0.2694, 0.7919, 0.4164], ["In", 0.5335, 0.0018, 0.4298], ["In", 0.7376, 0.2482, 0.4198], ["In", 0.4967, 0.4951, 0.4238], ["In", 0.7209, 0.7026, 0.4237], ["P", 0.1249, 0.3641, 0.3891], ["P", 0.3848, 0.1195, 0.387], ["P", 0.1089, 0.8923, 0.3833], ["P", 0.3672, 0.6256, 0.3824], ["P", 0.6163, 0.3751, 0.3788], ["P", 0.8751, 0.1285, 0.3816], ["P", 0.6326, 0.8658, 0.3836], ["P", 0.8797, 0.6136, 0.3837], ["In", 0.0047, 0.2521, 0.3399], ["In", 0.2531, 0.0059, 0.3412], ["In", 0.9999, 0.7497, 0.3403], ["In", 0.2427, 0.495, 0.3413], ["In", 0.4933, 0.2437, 0.3396], ["In", 0.749, 0.9956, 0.34], ["In", 0.4994, 0.7504, 0.3402], ["In", 0.7489, 0.4989, 0.339], ["P", 0.125, 0.125, 0.2971], ["P", 0.375, 0.375, 0.2971], ["P", 0.125, 0.625, 0.2971], ["P", 0.375, 0.875, 0.2971], ["P", 0.625, 0.125, 0.2971], ["P", 0.875, 0.375, 0.2971], ["P", 0.625, 0.625, 0.2971], ["P", 0.875, 0.875, 0.2971], ["In", 0.0, 0.0, 0.2546], ["In", 0.25, 0.25, 0.2546], ["In", 0.0, 0.5, 0.2546], ["In", 0.25, 0.75, 0.2546], ["In", 0.5, 0.0, 0.2546], ["In", 0.75, 0.25, 0.2546], ["In", 0.5, 0.5, 0.2546], ["In", 0.75, 0.75, 0.2546], ["P", 0.125, 0.375, 0.2122], ["P", 0.375, 0.125, 0.2122], ["P", 0.125, 0.875, 0.2122], ["P", 0.375, 0.625, 0.2122], ["P", 0.625, 0.375, 0.2122], ["P", 0.875, 0.125, 0.2122], ["P", 0.625, 0.875, 0.2122], ["P", 0.875, 0.625, 0.2122], ["In", 0.0, 0.25, 0.1698], ["In", 0.25, 0.0, 0.1698], ["In", 0.0, 0.75, 0.1698], ["In", 0.25, 0.5, 0.1698], ["In", 0.5, 0.25, 0.1698], ["In", 0.75, 0.0, 0.1698], ["In", 0.5, 0.75, 0.1698], ["In", 0.75, 0.5, 0.1698], ["P", 0.125, 0.125, 0.1273], ["P", 0.375, 0.375, 0.1273], ["P", 0.125, 0.625, 0.1273], ["P", 0.375, 0.875, 0.1273], ["P", 0.625, 0.125, 0.1273], ["P", 0.875, 0.375, 0.1273], ["P", 0.625, 0.625, 0.1273], ["P", 0.875, 0.875, 0.1273], ["In", 0.0036, 0.9991, 0.0858], ["In", 0.261, 0.2432, 0.0818], ["In", 0.9949, 0.5054, 0.0839], ["In", 0.2491, 0.7504, 0.0841], ["In", 0.4961, 0.0025, 0.0821], ["In", 0.7406, 0.2578, 0.0854], ["In", 0.494, 0.5001, 0.0816], ["In", 0.7485, 0.7475, 0.084], ["P", 0.1366, 0.3887, 0.0405], ["P", 0.3839, 0.1249, 0.0343], ["P", 0.1268, 0.8793, 0.0421], ["P", 0.3609, 0.6226, 0.0388], ["P", 0.6197, 0.3722, 0.0378], ["P", 0.866, 0.1228, 0.0457], ["P", 0.619, 0.8675, 0.0407], ["P", 0.8567, 0.6125, 0.0397], ["In", 0.9922, 0.26, 0.0141], ["In", 0.2724, 0.9694, 0.9951], ["In", 0.9774, 0.7616, 0.0077], ["In", 0.2141, 0.5384, 0.9886], ["In", 0.5424, 0.2441, 0.9827], ["In", 0.7626, 0.9816, 0.0022], ["In", 0.4911, 0.742, 0.995], ["In", 0.7055, 0.5112, 0.9875], ["La", 0.3419, 0.6422, 0.7579], ["La", 0.0316, 0.5141, 0.5452], ["O", 0.6626, 0.1018, 0.9661], ["La", 0.8831, 0.4187, 0.8035], ["La", 0.7792, 0.1835, 0.712], ["O", 0.5292, 0.0524, 0.8586], ["O", 0.197, 0.9894, 0.5491], ["O", 0.9886, 0.2655, 0.956], ["O", 0.4094, 0.8046, 0.5523], ["La", 0.83, 0.7253, 0.8304], ["O", 0.8989, 0.7702, 0.8937], ["O", 0.482, 0.7292, 0.7945], ["O", 0.1363, 0.7707, 0.8909], ["O", 0.6571, 0.1537, 0.6577], ["O", 0.5684, 0.4218, 0.8668], ["La", 0.3569, 0.595, 0.5702], ["La", 0.0596, 0.7108, 0.744], ["O", 0.1833, 0.6417, 0.8029], ["La", 0.5484, 0.553, 0.8188], ["La", 0.9331, 0.9913, 0.7627], ["La", 0.3256, 0.0419, 0.6031], ["O", 0.5064, 0.9807, 0.7482], ["O", 0.0725, 0.3465, 0.805], ["O", 0.7047, 0.4607, 0.6487], ["O", 0.7501, 0.5592, 0.7898], ["O", 0.8177, 0.1354, 0.7858], ["O", 0.0542, 0.1343, 0.7307], ["O", 0.9376, 0.6579, 0.6879], ["O", 0.9054, 0.1609, 0.6516], ["La", 0.0782, 0.0596, 0.6648], ["La", 0.2453, 0.5426, 0.4701], ["O", 0.7282, 0.2179, 0.5819], ["O", 0.6014, 0.8725, 0.9123], ["La", 0.2028, 0.4721, 0.8349], ["La", 0.0115, 0.6159, 0.9122], ["O", 0.454, 0.9285, 0.6442], ["N", 0.2301, 0.1753, 0.4877], ["La", 0.5187, 0.752, 0.4952], ["La", 0.5032, 0.0201, 0.9323], ["O", 0.1956, 0.7336, 0.4674], ["La", 0.6185, 0.0826, 0.7947], ["O", 0.972, 0.726, 0.534], ["O", 0.6999, 0.6943, 0.7007], ["O", 0.3876, 0.1682, 0.7933], ["La", 0.1774, 0.8395, 0.825], ["O", 0.7644, 0.9649, 0.7202], ["O", 0.7672, 0.817, 0.615], ["N", 0.2576, 0.4925, 0.9314], ["La", 0.7801, 0.0543, 0.6117], ["N", 0.9791, 0.9726, 0.4875], ["O", 0.4223, 0.1235, 0.5445], ["La", 0.4639, 0.4461, 0.9217], ["O", 0.5277, 0.6397, 0.6136], ["O", 0.1751, 0.8986, 0.6316], ["O", 0.6785, 0.6618, 0.8666], ["O", 0.4469, 0.7321, 0.7078], ["La", 0.5363, 0.572, 0.6784], ["O", 0.2334, 0.8515, 0.7566], ["O", 0.6617, 0.7214, 0.5439], ["La", 0.613, 0.1301, 0.5214], ["O", 0.3697, 0.3903, 0.4514], ["La", 0.0208, 0.1816, 0.8452], ["O", 0.2662, 0.2776, 0.7216], ["La", 0.7484, 0.4678, 0.8903], ["La", 0.0997, 0.8376, 0.5742], ["La", 0.0556, 0.1229, 0.532], ["O", 0.9802, 0.5298, 0.7554], ["O", 0.3516, 0.4606, 0.7989], ["O", 0.3896, 0.3976, 0.591], ["La", 0.8107, 0.8583, 0.5322], ["O", 0.6829, 0.8777, 0.8068], ["La", 0.2082, 0.2501, 0.9404], ["N", 0.4173, 0.2352, 0.9367], ["O", 0.826, 0.3682, 0.4544], ["N", 0.878, 0.877, 0.9714], ["O", 0.5149, 0.521, 0.7462], ["O", 0.1768, 0.0494, 0.9508], ["O", 0.0024, 0.895, 0.7064], ["O", 0.8013, 0.7798, 0.4698], ["La", 0.5717, 0.3113, 0.62], ["O", 0.6732, 0.9785, 0.561], ["O", 0.2791, 0.0365, 0.6919], ["La", 0.0745, 0.3397, 0.7313], ["La", 0.3624, 0.3143, 0.5268], ["La", 0.7331, 0.7493, 0.9332], ["La", 0.5275, 0.8355, 0.851], ["La", 0.2458, 0.0755, 0.7548], ["O", 0.1015, 0.401, 0.6676], ["O", 0.0949, 0.6691, 0.9723], ["O", 0.9498, 0.9833, 0.5747], ["O", 0.0306, 0.5439, 0.4741], ["O", 0.4058, 0.5927, 0.5066], ["O", 0.9416, 0.0747, 0.8954], ["La", 0.7458, 0.607, 0.5994], ["La", 0.5569, 0.8319, 0.595], ["O", 0.1893, 0.2426, 0.8759], ["O", 0.2061, 0.6549, 0.7012], ["O", 0.9995, 0.311, 0.5577], ["O", 0.2182, 0.47, 0.5297], ["O", 0.9244, 0.5462, 0.8547], ["La", 0.6901, 0.4555, 0.5001], ["La", 0.2844, 0.3173, 0.6492], ["O", 0.3339, 0.9118, 0.8608], ["O", 0.9413, 0.5286, 0.6078], ["O", 0.1324, 0.0415, 0.8142], ["O", 0.8543, 0.302, 0.8707], ["La", 0.0223, 0.9254, 0.9251], ["La", 0.8346, 0.8247, 0.6777], ["La", 0.8232, 0.2018, 0.9274], ["O", 0.8334, 0.5648, 0.9415], ["O", 0.4182, 0.6431, 0.872], ["La", 0.9981, 0.7499, 0.4678], ["O", 0.7756, 0.4684, 0.557], ["O", 0.8646, 0.3461, 0.7318], ["O", 0.1857, 0.1641, 0.6205], ["La", 0.3443, 0.1138, 0.8526], ["O", 0.534, 0.9687, 0.4898], ["O", 0.9794, 0.8218, 0.7953], ["La", 0.5997, 0.8136, 0.7468], ["La", 0.311, 0.7264, 0.9159], ["La", 0.4395, 0.3362, 0.7474], ["O", 0.3922, 0.8776, 0.4448], ["La", 0.4998, 0.0774, 0.6887], ["La", 0.2954, 0.8404, 0.6849], ["La", 0.3289, 0.9961, 0.4995], ["O", 0.4581, 0.3888, 0.6772], ["O", 0.5965, 0.2079, 0.7399], ["O", 0.675, 0.3639, 0.9457], ["O", 0.5577, 0.3262, 0.5176], ["La", 0.0859, 0.5845, 0.6494], ["La", 0.8843, 0.3342, 0.6076], ["N", 0.3883, 0.8656, 0.9636], ["N", 0.5783, 0.6147, 0.9606], ["La", 0.809, 0.5318, 0.7173], ["N", 0.6108, 0.597, 0.4551], ["O", 0.4273, 0.1828, 0.6353], ["O", 0.1668, 0.6408, 0.5895], ["O", 0.6434, 0.1374, 0.4516]]}, "definitions": "The barrier for holes is the channel's valence edge less the insulator's, and that for electrons is the insulator's conduction edge less the channel's. By our own rule, the glass's valence edge passes over one filled level for every 20 anions, which in oxides usually puts it 0.2 to 0.7 eV under the highest, and with nitrogen can put it further. Its conduction edge passes over up to as many empty levels that are spread over fewer than ten atoms.", "run_times": ["r²SCAN and HSE06 on the channel's crystal in our DFT code (8 atoms): 28 s on 16 vCPUs (AMD EPYC).", "melt, quench and vibrations of the glass with PET-MAD, 6 runs (90 atoms): 1,530 to 3,086 s each on 4 vCPUs (AMD EPYC).", "r²SCAN relaxation of the glass in our DFT code, 6 runs (90 atoms): 169 to 448 s each on 16 vCPUs (AMD EPYC, Intel Xeon).", "levels of the glass in our DFT code, once with HSE06 and twice with dielectric-dependent PBE0, 6 runs (90 atoms): 265 to 980 s each on 16 vCPUs (AMD EPYC, Intel Xeon).", "melt and quench of the insulator on the channel with PET-MAD, 10 runs (226 atoms): 437 to 1,526 s each on 16 vCPUs (AMD EPYC, Intel Xeon).", "r²SCAN relaxation of the stack in our DFT code, 10 runs (226 atoms): 283 to 969 s each on 16 vCPUs (AMD EPYC, Intel Xeon)."]}